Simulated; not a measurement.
{"formula": "Ba3Au2Ge2", "space_group": "Immm", "property": "relaxed structure and formation energy", "method": {"name": "r²SCAN", "program": "dft", "known_error": "On alloys and other crystals with few anions or none in our tests, it missed measured formation enthalpies by 0.05 eV per atom and volumes by 1.5% on average. Its competing phases and elements may have used any of our builds. Put on one zero, their energies agreed within 0.13 meV per atom in nine of ten, but about one magnetic run in fifty ended in another state."}, "notes": ["A learned potential took the relaxation's first steps, and DFT finished it. No distortion of lower symmetry was looked for, except any that an order of spins or orbitals brings, so the crystal may be unstable against one.", "The values with spin–orbit coupling rest on a further run, with no atom moved. All the others leave it out.", "The hull is built from a list of measured and predicted phases of these elements, in the same method. Most of those were relaxed by a learned potential and then loosely by DFT, which in a few left the potential's cell as it was.", "In our tests the cohesive energies of 22 transition metals missed by 0.4 eV per atom on average, and a compound carries its elements' errors in proportion.", "The states at the Fermi level are averaged over about 0.1 eV.", "A label such as Ba1 counts that element's sites, in the structure's order.", "The formation energy is relative to bcc Ba, fcc Au and diamond Ge.", "Our list of phases has no other structure of this formula, so none was compared."], "structure": {"cell": {"a": 4.582, "b": 4.696, "c": 20.677}, "sites": [["Ba", "2a", 0, 0, 0], ["Ba", "4j", 0.5, 0, 0.3202], ["Au", "4j", 0.5, 0, 0.1408], ["Ge", "4i", 0, 0, 0.4424]], "relaxed_in": "r²SCAN", "before_relaxation": {"source": "a calculated one from the Alexandria database", "space_group": "Immm", "cell": {"a": 4.628, "b": 4.733, "c": 20.82}, "sites": [["Ba", "2a", 0, 0, 0], ["Ba", "4j", 0.5, 0, 0.3197], ["Au", "4j", 0.5, 0, 0.14], ["Ge", "4i", 0, 0, 0.4419]]}}, "values": {"formation_energy_eV_per_atom": -0.678, "energy_above_hull_meV_per_atom": 83, "cohesive_energy_eV_per_atom": 3.64, "band_gap_eV": 0.0, "states_at_fermi_level_per_eV_per_atom": 0.51, "unenhanced_sommerfeld_coefficient_mJ_per_K2_per_mol_of_atoms": 1.21, "density_g_per_cm3": 7.1, "volume_Å3_per_atom": 31.78, "magnetic_order": "none", "formation_energy_with_spin_orbit_eV_per_atom": -0.675, "band_gap_with_spin_orbit_eV": 0.0, "states_at_fermi_level_with_spin_orbit_per_eV_per_atom": 0.54, "dimensions_of_bonding": 3, "is_polar": false, "nearest_neighbours_Å": {"Ge–Ge": 2.38, "Au–Ge": 2.91, "Ba–Au": 3.38, "Ba–Ge": 3.41}, "neighbours": {"Ba1": "8 Ge at 3.49 Å and 4 Au at 3.70 Å", "Ba2": "5 Au (4 at 3.38 and 1 at 3.71 Å), 2 Ge at 3.41 Å and 6 Ba (4 at 4.38 and 2 at 4.40 Å)", "Au": "2 Ge at 2.91 Å (108° apart) and 7 Ba (4 at 3.38, 2 at 3.70 and 1 at 3.71 Å)", "Ge": "1 Ge at 2.38 Å, 2 Au at 2.91 Å and 6 Ba (2 at 3.41 and 4 at 3.49 Å)"}, "lowest_mixture_of_other_formulas": [{"formula": "BaGe", "space_group": "Cmcm", "share_of_atoms": 0.571, "formation_energy_eV_per_atom": -0.719, "structure_is_from": "the Materials Project"}, {"formula": "BaAu2", "space_group": "P6/mmm", "share_of_atoms": 0.429, "formation_energy_eV_per_atom": -0.816, "structure_is_from": "the Materials Project"}], "energy_above_that_mixture_meV_per_atom": 83}, "notes_on_the_results": {"notes": ["No moments survive from a start with parallel spins."]}, "run_times": {"relaxation_and_ground_state": ["The learned potential PET-MAD, first guess at the structure, which DFT may not use (7 atoms): 20 s on 4 vCPUs (AMD EPYC).", "r²SCAN single point, 4 runs (7 atoms): from 8 s (144 k-points, light settings) to 17 s (144 k-points, spin-polarised, light settings) on 4 vCPUs (AMD EPYC), summing to 52 s.", "r²SCAN relaxation (7 atoms, 240 k-points, 6 steps): 9 s on 16 vCPUs (AMD EPYC).", "r²SCAN single point with band energies (7 atoms, 200 k-points, bands at 220 k-points): 14 s on 16 vCPUs (AMD EPYC).", "r²SCAN single point with density of states (7 atoms, 144 k-points, 1,152-point k-mesh for the density of states): 13 s on 16 vCPUs (AMD EPYC).", "r²SCAN+SOC single point with density of states (7 atoms, 144 k-points, 1,152-point k-mesh for the density of states): 41 s on 16 vCPUs (AMD EPYC).", "Together these used 25 vCPU-minutes."]}}